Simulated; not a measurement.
{"formula": "C8H6N2O3", "space_group": "P2_1/c", "property": "electric field gradients and quadrupole couplings", "method": {"name": "r²SCAN+rVV10", "program": "dft", "known_error": "In our tests on 74 crystals, 83 quadrupole couplings of various elements lay typically 10% from the measured ones, and within 25% four times in five, though small ones can be far off."}, "notes": ["The gradients are for atoms at rest. Vzz is the tensor's principal value of largest size. A coupling is the size of eQVzz/h, for the isotope's tabulated quadrupole moment Q (Stone, IAEA, INDC(NDS)-0833, 2021). A site's number counts its element's sites in the structure's order.", "Our tests had no ²H, and no ¹⁴N in a molecule. Where water or a CH₃, NH₃ or NH₄ group turns, a measured coupling is an average, and can be far smaller.", "The remaining notes are on the crystal's structure and ground state.", "In a crystal of molecules, the gap in r²SCAN+rVV10 was typically 35 to 45% narrower than by G₀W₀ in our tests."], "caution": "Some of these results are doubtful; see the notes after them.", "structure": {"cell": {"a": 7.073, "b": 7.105, "c": 13.698, "beta": 92.87}, "sites": [["C", "4e", 0.115, 0.2123, 0.4328], ["C", "4e", 0.1609, 0.0951, 0.8999], ["C", "4e", 0.2436, 0.1231, 0.0623], ["C", "4e", 0.2402, 0.5056, 0.4843], ["C", "4e", 0.3135, 0.0743, 0.1545], ["C", "4e", 0.3072, 0.6881, 0.4983], ["C", "4e", 0.3809, 0.6085, 0.6686], ["C", "4e", 0.3776, 0.7376, 0.5918], ["H", "4e", 0.0752, 0.6466, 0.2254], ["H", "4e", 0.1049, 0.106, 0.5729], ["H", "4e", 0.3111, 0.1717, 0.2153], ["H", "4e", 0.3032, 0.7114, 0.9386], ["H", "4e", 0.3937, 0.4986, 0.063], ["H", "4e", 0.4333, 0.6526, 0.7405], ["O", "4e", 0.0346, 0.0865, 0.3842], ["O", "4e", 0.1365, 0.633, 0.2918], ["O", "4e", 0.4481, 0.5857, 0.1113], ["N", "4e", 0.1097, 0.0502, 0.8114], ["N", "4e", 0.1707, 0.2013, 0.5295]], "relaxed_in": "r²SCAN+rVV10", "starting_structure": "a measured one from the Crystallography Open Database"}, "values": {"sites": {"C1": {"Vzz_1e21_V_per_m2": 3.41, "asymmetry": 0.51}, "C2": {"Vzz_1e21_V_per_m2": 1.22, "asymmetry": 0.21}, "C3": {"Vzz_1e21_V_per_m2": -2.83, "asymmetry": 0.26}, "C4": {"Vzz_1e21_V_per_m2": 1.68, "asymmetry": 0.61}, "C5": {"Vzz_1e21_V_per_m2": 2.36, "asymmetry": 0.15}, "C6": {"Vzz_1e21_V_per_m2": 2.0, "asymmetry": 0.07}, "C7": {"Vzz_1e21_V_per_m2": 2.43, "asymmetry": 0.17}, "C8": {"Vzz_1e21_V_per_m2": -3.35, "asymmetry": 0.34}, "H1": {"Vzz_1e21_V_per_m2": 2.9, "asymmetry": 0.17, "isotope": "2H", "quadrupole_coupling_size_MHz": 0.2, "highest_NQR_line_MHz": 0.159}, "H2": {"Vzz_1e21_V_per_m2": 2.85, "asymmetry": 0.15, "isotope": "2H", "quadrupole_coupling_size_MHz": 0.197, "highest_NQR_line_MHz": 0.156}, "H3": {"Vzz_1e21_V_per_m2": 2.87, "asymmetry": 0.06, "isotope": "2H", "quadrupole_coupling_size_MHz": 0.198, "highest_NQR_line_MHz": 0.152}, "H4": {"Vzz_1e21_V_per_m2": 2.83, "asymmetry": 0.07, "isotope": "2H", "quadrupole_coupling_size_MHz": 0.196, "highest_NQR_line_MHz": 0.15}, "H5": {"Vzz_1e21_V_per_m2": 3.96, "asymmetry": 0.13, "isotope": "2H", "quadrupole_coupling_size_MHz": 0.273, "highest_NQR_line_MHz": 0.214}, "H6": {"Vzz_1e21_V_per_m2": 2.91, "asymmetry": 0.06, "isotope": "2H", "quadrupole_coupling_size_MHz": 0.201, "highest_NQR_line_MHz": 0.154}, "O1": {"Vzz_1e21_V_per_m2": -12.5, "asymmetry": 0.59, "isotope": "17O", "quadrupole_coupling_size_MHz": 7.71, "highest_NQR_line_MHz": 2.18}, "O2": {"Vzz_1e21_V_per_m2": 18.5, "asymmetry": 0.39, "isotope": "17O", "quadrupole_coupling_size_MHz": 11.5, "highest_NQR_line_MHz": 3.34}, "O3": {"Vzz_1e21_V_per_m2": 15.8, "asymmetry": 0.9, "isotope": "17O", "quadrupole_coupling_size_MHz": 9.76, "highest_NQR_line_MHz": 2.63}, "N1": {"Vzz_1e21_V_per_m2": -12.4, "asymmetry": 0.23, "Vzz_axis": "at 38° to its shortest bond (to C)", "isotope": "14N", "quadrupole_coupling_size_MHz": 6.13, "highest_NQR_line_MHz": 4.95}, "N2": {"Vzz_1e21_V_per_m2": -6.34, "asymmetry": 0.35, "Vzz_axis": "at 82° to the line to its nearest atom, an H", "isotope": "14N", "quadrupole_coupling_size_MHz": 3.14, "highest_NQR_line_MHz": 2.63}}}, "ground_state": {"method": "r²SCAN+rVV10", "program": "dft", "energy_above_hull_meV_per_atom": 302, "magnetic_order": "none"}, "notes_on_the_results": {"notes": ["By Löwdin's projections, N1's p orbital along the axis of Vzz holds 1.55 electrons, and the two across it 1.01 each on average; N2's p orbital along the axis of Vzz holds 1.58 electrons, and the two across it 1.24 each on average. These counts move charge from anions to cations, so they compare only between sites with like neighbours, and to about 0.03 electron. In our tests such counts followed large changes of a gradient, but not always those of about 10%.", "Where the asymmetry is near 1, Vzz's sign and axis say little.", "The remaining notes are on the crystal's structure and ground state.", "Its volume ends 7% smaller than in the measured structure from which it began. The calculation leaves out thermal and zero-point expansion."]}, "run_times": {"this_property": ["r²SCAN+rVV10 single point with electric field gradients (76 atoms, 64 k-points): 38 s on 16 vCPUs (Intel Xeon).", "r²SCAN+rVV10 single point (76 atoms, 64 k-points): 54 s on 16 vCPUs (Intel Xeon).", "Together these used 25 vCPU-minutes."]}}